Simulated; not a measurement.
{"material": "amorphous Sb₃₀As₁₈Ge₇Se₄₅", "family": "infrared chalcogenide glasses", "design": {"base": "Se", "second": "Ge", "second_percent": 7, "third": "Sb", "third_percent": 30, "fourth": "As", "fourth_percent": 18}, "nominal_atomic_percent": {"As": 18.0, "Ge": 7.0, "Sb": 30.0, "Se": 45.0}, "method": "One cell of this glass, which learned potentials quenched from the melt and DFT then relaxed. One cell's values scatter about the glass's. The melts were cooled under a load, which was chosen to bring six trial glasses near their measured densities. So fast a quench leaves more disorder than a real glass has, and the composition may really crystallise or unmix. VASP then calculated the cells in r²SCAN+rVV10 at one k-point, without spin. A cell counts as relaxed if no force is over 0.15 eV/Å. A learned potential proposes how the ions follow a strain or a field, and directions in which it slides are pinned. That can leave one cell's modulus a fifth too high. The moduli are Voigt's averages, an upper bound. Neighbours are counted within 0.4 Å of the sum of their covalent radii but not across four-membered rings, and their means are over the atoms. The mean bond length averages each kind of bond's median. The formation energy is from the elements' crystals and molecules, whose runs had their own cutoff and k-meshes, with no correction. The electrons' responses are plain r²SCAN's. The spectrum is of independent electrons on a finer mesh, with the empty bands raised by HSE06's shift. Tauc's line is fitted where α is 100,000 to 400,000 per cm. The index is at 1550 nm, from that spectrum alone. The index leaves out the defects' absorption, below the Tauc gap or under 0.25 eV in r²SCAN. A nearly gapless cell's index can be a fifth from the others'.", "check_against_measurements": {"summary": "Against measurements on chalcogenide films and glasses, this method's mean error, and its root-mean-square error in a change, were: density 3% low and 4% (32 cases, and 1 with no value); Young's modulus 14% low and 20% (32 cases); index 7% high and 11% (18 cases); dielectric constant κ 4% high and 24% (8 cases, and 2 with no value); Tauc gap 22% low and 29% (27 cases). Over amorphous materials of all sorts, they were 1% high and 2% for 50 bond lengths, and 1% high and 13% for 53 coordination numbers. Between like materials the Tauc gap did no better than predicting no change. There were too few cases to judge dielectric constant κ. No formation energy or thermal conductivity was compared.", "properties": {"density": {"bar": "met", "least_change_taken_as_resolved": "10%"}, "Young's modulus": {"bar": "missed, with an error in a change of 20%, against a bar of 13% and 44% for predicting no change", "least_change_taken_as_resolved": "22%"}, "refractive index": {"bar": "missed, with an error in a change of 11%, against a bar of 3.5% and 22% for predicting no change", "least_change_taken_as_resolved": "13%"}, "mean bond length": {"bar": "missed, with an error in a change of 2.7% among films, against a bar of 2% and 22% for predicting no change", "least_change_taken_as_resolved": "4%"}, "mean coordination number": {"bar": "missed, with an error in a change of 13% (15% among films), against a bar of 10% and 69% for predicting no change", "least_change_taken_as_resolved": "17%"}}, "failed": {"Tauc gap, between like materials": "an error in a change of 29%, against a bar of 9% and 24% for predicting no change"}}, "atoms_in_the_cell": {"As": 18, "Ge": 7, "Sb": 30, "Se": 45}, "density_g_per_cm3": 5.016, "youngs_modulus_gpa": 21.31, "mean_coordination": 2.66, "mean_bond_length_angstrom": 2.585, "formation_energy_ev_per_atom": -0.086, "static_dielectric_constant": 21.773, "refractive_index": 3.61, "tauc_gap_ev": 0.854, "bulk_modulus_gpa": 16.072, "shear_modulus_gpa": 8.331, "electronic_dielectric_constant": 13.859, "hse06_gap_between_levels_at_gamma_ev": 0.769, "failures": [], "structure_from_the_learned_potential": {"cubic_cell_side_angstrom": 14.322, "positions_angstrom": {"As": [[13.082, 1.432, 5.682], [4.09, 10.066, 9.864], [6.178, 5.618, 13.593], [0.655, 6.069, 10.934], [3.173, 0.694, 8.691], [5.483, 7.057, 1.17], [10.842, 11.975, 9.691], [3.852, 6.372, 10.372], [6.256, 3.473, 0.56], [4.279, 4.844, 12.272], [3.269, 8.453, 11.584], [13.931, 14.319, 7.484], [13.193, 11.399, 8.877], [1.872, 11.087, 9.398], [2.316, 5.933, 13.414], [0.432, 1.465, 3.884], [5.971, 7.147, 9.244], [12.984, 12.215, 6.557]], "Ge": [[9.247, 5.018, 0.82], [11.075, 7.611, 0.847], [13.265, 0.476, 2.135], [1.79, 9.903, 2.661], [11.194, 0.108, 4.887], [9.124, 13.767, 13.985], [9.533, 4.378, 9.03]], "Sb": [[1.704, 7.112, 5.339], [8.796, 8.664, 8.013], [2.58, 13.009, 1.259], [13.682, 8.774, 5.421], [10.973, 3.383, 6.08], [2.198, 13.51, 10.624], [13.35, 5.913, 8.78], [9.921, 7.629, 4.284], [2.107, 14.017, 6.474], [8.028, 11.53, 5.316], [5.826, 2.398, 9.881], [13.77, 3.03, 9.133], [3.595, 3.138, 1.261], [5.195, 11.003, 2.634], [4.172, 3.95, 4.51], [6.111, 0.55, 3.579], [5.072, 12.772, 11.402], [7.95, 12.462, 10.34], [1.013, 1.818, 12.264], [9.685, 1.59, 1.24], [8.006, 10.183, 14.235], [13.043, 5.168, 12.663], [4.386, 8.607, 7.627], [0.338, 4.592, 5.764], [6.007, 1.007, 12.441], [13.598, 10.596, 0.248], [6.094, 5.004, 7.621], [5.124, 13.256, 8.505], [10.599, 9.379, 10.246], [11.971, 13.101, 11.855]], "Se": [[7.523, 4.474, 2.396], [0.211, 3.759, 3.272], [10.129, 9.713, 5.922], [10.693, 2.353, 8.45], [12.181, 1.974, 0.671], [12.771, 8.219, 13.638], [0.85, 8.446, 11.182], [7.167, 0.616, 8.513], [11.271, 5.496, 1.999], [1.848, 3.264, 10.334], [8.869, 0.222, 11.72], [7.783, 4.084, 10.595], [0.281, 13.883, 0.369], [9.492, 1.766, 4.703], [3.465, 1.375, 13.491], [12.114, 6.703, 5.326], [3.766, 9.154, 3.723], [5.392, 12.76, 4.921], [12.738, 9.088, 8.536], [10.773, 9.3, 2.477], [1.463, 12.138, 3.451], [13.901, 11.36, 12.089], [2.142, 11.446, 7.028], [7.11, 12.649, 0.35], [10.984, 5.99, 10.044], [2.218, 7.15, 7.871], [5.385, 6.099, 5.367], [7.238, 9.745, 3.574], [0.762, 4.143, 14.078], [3.191, 6.459, 1.346], [1.918, 10.173, 0.27], [5.445, 9.316, 0.122], [14.262, 8.486, 2.796], [2.537, 3.327, 6.433], [11.601, 13.223, 2.885], [3.59, 0.905, 2.84], [9.077, 7.082, 13.925], [8.712, 5.155, 6.904], [10.684, 11.943, 13.82], [7.135, 10.699, 7.676], [9.402, 3.255, 13.572], [7.923, 10.068, 11.628], [12.625, 2.81, 11.476], [10.706, 13.101, 6.764], [5.874, 2.246, 5.514]]}}, "structure_relaxed_by_dft": {"cubic_cell_side_angstrom": 14.423, "positions_angstrom": {"As": [[13.555, 1.621, 5.588], [3.889, 10.148, 9.975], [6.058, 5.845, 13.595], [0.351, 6.103, 10.93], [3.121, 0.614, 8.889], [5.494, 7.167, 1.209], [10.934, 12.12, 9.573], [3.695, 6.432, 10.457], [6.216, 3.62, 0.292], [4.072, 4.994, 12.462], [3.037, 8.514, 11.664], [14.043, 14.366, 7.314], [13.21, 11.562, 8.643], [1.672, 11.194, 9.437], [2.266, 6.252, 13.679], [0.713, 1.266, 3.644], [5.827, 7.308, 9.541], [12.919, 12.396, 6.307]], "Ge": [[9.238, 4.829, 0.889], [11.123, 7.378, 0.942], [13.478, 0.46, 1.961], [1.864, 10.268, 2.543], [11.456, 0.576, 4.809], [9.327, 13.697, 14.108], [9.338, 4.341, 9.193]], "Sb": [[1.879, 7.07, 5.292], [8.937, 8.75, 8.061], [2.617, 13.733, 1.141], [13.993, 8.803, 5.278], [11.252, 3.733, 6.344], [2.112, 13.55, 10.828], [12.935, 5.937, 8.948], [10.111, 7.623, 4.401], [2.178, 14.068, 6.57], [8.144, 11.503, 5.362], [5.757, 2.27, 10.108], [13.593, 3.008, 9.084], [3.71, 2.96, 1.152], [5.324, 11.243, 2.772], [4.446, 3.809, 4.68], [6.776, 0.691, 3.876], [5.188, 12.786, 11.63], [7.952, 12.466, 10.636], [0.581, 1.6, 12.061], [9.948, 1.399, 1.261], [7.975, 10.141, 0.01], [13.05, 5.368, 12.906], [4.336, 8.693, 7.767], [0.596, 4.461, 5.784], [5.99, 0.912, 12.683], [13.926, 11.006, 0.144], [5.989, 5.118, 8.019], [5.102, 13.267, 8.75], [10.787, 9.532, 10.259], [12.058, 13.152, 11.811]], "Se": [[7.372, 4.293, 2.314], [0.578, 3.686, 3.281], [10.36, 9.713, 6.029], [10.635, 2.443, 8.494], [12.358, 2.056, 0.604], [12.917, 7.826, 13.909], [0.654, 8.478, 11.124], [7.186, 0.503, 8.812], [11.165, 5.314, 2.213], [1.577, 3.198, 10.324], [9.089, 0.098, 11.884], [7.571, 4.098, 10.796], [0.11, 13.688, 0.114], [9.911, 2.376, 4.589], [3.486, 1.445, 13.394], [12.479, 6.729, 5.007], [3.722, 9.463, 3.776], [5.697, 12.937, 4.983], [12.823, 9.173, 8.55], [10.857, 9.186, 2.447], [1.613, 12.504, 3.314], [13.847, 11.218, 11.993], [2.21, 11.512, 7.097], [7.258, 12.687, 0.415], [10.726, 5.957, 10.362], [2.056, 7.374, 7.845], [5.343, 6.063, 5.639], [7.224, 9.707, 3.718], [0.719, 4.493, 14.275], [3.228, 6.519, 1.477], [2.015, 10.278, 0.147], [5.397, 9.413, 0.167], [0.068, 8.766, 2.696], [2.753, 3.24, 6.56], [11.657, 13.574, 2.846], [4.367, 0.914, 2.717], [9.108, 6.904, 14.115], [8.489, 5.17, 7.124], [10.862, 11.905, 13.822], [7.225, 10.724, 7.726], [9.421, 3.111, 13.707], [8.044, 10.031, 11.849], [12.576, 2.402, 11.377], [10.781, 13.555, 6.57], [6.148, 2.229, 5.857]]}}, "run_times": ["melt and quench on a learned NEP in LAMMPS, and an anneal on PET-MAD-S 1.6, 6 runs (100 atoms): 1,129 to 1,522 s each on 4 vCPUs (AMD EPYC).", "r²SCAN+rVV10 relaxation in VASP, 6 runs (100 atoms): 664 to 2,199 s each on 16 vCPUs (AMD EPYC).", "r²SCAN response to a field in VASP, 3 runs (100 atoms): 2,315 to 3,034 s each on 16 vCPUs (AMD EPYC).", "r²SCAN+rVV10 force constants in VASP, 3 runs (100 atoms): 600 to 1,063 s each on 16 vCPUs (AMD EPYC).", "r²SCAN+rVV10 elastic constants in VASP, 6 runs (100 atoms): 893 to 3,780 s each on 16 vCPUs (AMD EPYC, Intel Xeon).", "HSE06 levels in VASP, 4 runs (100 atoms): 156 to 261 s each on 16 vCPUs (AMD EPYC).", "r²SCAN optical spectrum in VASP, 4 runs (100 atoms): 608 to 885 s each on 16 vCPUs (AMD EPYC).", "r²SCAN response to a field in VASP, with no result: 13,025 s on 16 vCPUs (AMD EPYC)."]}